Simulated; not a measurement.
{"formula": "ScW2Mn9", "space_group": "C2", "property": "plasma frequency and Fermi velocity", "method": {"name": "r²SCAN", "program": "The DFT code and BoltzTraP2 26.3.1", "known_error": "In our tests on 28 metals, its plasma frequencies missed the measured ones by 13% in the median and were mostly too high, most of all in the magnets Fe and FeSn, at 1.7 and 2.6 times the measured."}, "notes": ["BoltzTraP2 interpolated the bands from 490 irreducible k-points. The sums over the Fermi surface are at 300 K, without spin–orbit coupling. The plasma frequency is Drude's, unscreened. All electrons are taken to have one mean free path λ, which isn't calculated. Correlations that make electrons heavier are left out.", "These are the figures of the magnetic order that is given, and can change much with that order.", "The remaining notes are on the crystal's structure and ground state.", "A non-collinear magnetic order, of which none was calculated, may be lower.", "r²SCAN can give a metal moments that are too large, or that the real one lacks, and can choose the wrong order.", "r²SCAN's large moments on Mn made several metals' volumes over 5% too large in our tests."], "structure": {"cell": {"a": 8.603, "b": 4.955, "c": 8.607, "beta": 109.34}, "sites": [["Sc", "2a", 0, 0, 0], ["W", "4c", 0.1482, 0.977, 0.4417], ["Mn", "2b", 0, 0.4928, 0.5], ["Mn", "4c", 0.0858, 0.4588, 0.2567], ["Mn", "4c", 0.1635, 0.2161, 0.7394], ["Mn", "4c", 0.1657, 0.5165, 0.9968], ["Mn", "4c", 0.1684, 0.73, 0.7359]], "relaxed_in": "r²SCAN", "starting_structure": "a calculated one from the Alexandria database"}, "values": {"plasma_frequency_eV": 1.47, "rms_fermi_velocity_1e5_m_per_s": 1.26, "resistivity_times_mean_free_path_1e-16_ohm_m2": 31.6, "lowest_plasma_frequency_eV": 0.87, "highest_plasma_frequency_eV": 2.03, "resistivity_times_mean_free_path_along_best_axis_1e-16_ohm_m2": 17.3, "resistivity_times_mean_free_path_along_worst_axis_1e-16_ohm_m2": 78.4}, "ground_state": {"method": "r²SCAN", "program": "dft", "energy_above_hull_meV_per_atom": 161, "magnetic_order": "antiferromagnetic"}, "notes_on_the_results": {"notes": ["The plasma frequency is 2.03 eV along b, 1.27 at 19° from the normal to the bc plane and 0.87 at 19° from c, with a root mean square of 1.47. On their own k-mesh, these sums have 0.75 states per eV and atom at the Fermi level.", "The resistivity times λ is 17.3 × 10⁻¹⁶ Ω m² along b, 40.5 at 17° from the normal to the bc plane and 78.4 at 17° from c, with a harmonic mean of 31.6.", "The remaining notes are on the crystal's structure and ground state.", "The crystal's relaxation began in space group R-3m with 12 atoms in the primitive cell, and didn't keep that symmetry."]}, "run_times": {"this_property": ["r²SCAN single point with band energies, 8 runs (24 atoms, 392 k-points, spin-polarised): from 1.7 min (bands at 72 k-points) to 7.8 min (bands at 160 k-points) on 16 vCPUs, summing to 32 min.", "BoltzTraP2, band interpolation and Boltzmann transport, 3 runs (24 atoms, 24 bands): from 6 s (72 irreducible k-points) to 11 s (490 irreducible k-points) on 4 vCPUs (AMD EPYC), summing to 24 s.", "Together these used 8.5 vCPU-hours."]}}